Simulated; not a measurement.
{"formula": "GaC4N2H4Cl3", "space_group": "C2/c", "property": "infrared spectrum", "method": {"name": "r²SCAN+rVV10, from the harmonic vibrations at Γ and the Born charges, with the response to a field in r²SCAN", "program": "dft", "known_error": "In our tests of r²SCAN on 200 measured infrared and Raman lines of 41 crystals, half of the frequencies were within 1.6% and nine in ten within 7%, soft ones worst, but no intensity was compared with a measurement."}, "notes": ["By symmetry, the optical modes are 20Ag + 22Bg, seen in Raman spectra alone; and 19Au + 20Bu, seen in infrared spectra alone.", "Only a few kinds of bond are examined in naming a mode's motion, so it may also stretch others.", "The lines are at their harmonic, transverse frequencies. Stability away from Γ wasn't calculated. Intensities are areas, averaged over directions and for a mole of the formula as it's written. A relative one has the largest as 100, and is null where symmetry forbids the line. Brackets give the direction of the field that is absorbed. Only the main shares of the kinetic energy are given.", "Harmonic stretches of bonds to H lie several per cent above the real ones.", "The remaining notes are on the crystal's structure and ground state.", "The gap in r²SCAN+rVV10 is typically 20 to 30% too narrow, by our tests."], "caution": "Some of these results are doubtful; see the notes after them.", "structure": {"cell": {"a": 10.996, "b": 6.298, "c": 11.473, "beta": 101.4}, "sites": [["Ga", "4e", 0, 0.2205, 0.25], ["C", "8f", 0.1699, 0.0883, 0.4858], ["C", "8f", 0.2367, 0.3966, 0.4139], ["N", "8f", 0.1572, 0.2345, 0.4002], ["H", "8f", 0.1062, 0.0445, 0.9737], ["H", "8f", 0.2259, 0.4844, 0.8446], ["Cl", "4e", 0, 0.8728, 0.25], ["Cl", "8f", 0.1098, 0.3799, 0.135]], "relaxed_in": "r²SCAN+rVV10", "starting_structure": "a measured one from the Crystallography Open Database"}, "values": {"infrared_active_lines": 39, "strongest_line_cm-1": 143, "its_intensity_km_per_mol": 225, "total_intensity_km_per_mol": 1416, "highest_polar_longitudinal_frequency_cm-1": 3204, "lines": [{"frequency_cm-1": 47, "symmetry": "Bg", "relative_intensity": null, "raman_active": true, "kinetic_energy": "Cl 64%, Ga 27%"}, {"frequency_cm-1": 60, "symmetry": "Ag", "relative_intensity": null, "raman_active": true, "kinetic_energy": "Cl 51%, Ga 38%"}, {"frequency_cm-1": 64, "symmetry": "Au (∥ b)", "relative_intensity": 0, "raman_active": false, "kinetic_energy": "Cl 51%, C 31%, N 16%"}, {"frequency_cm-1": 73, "symmetry": "Bu (⊥ b)", "relative_intensity": 0, "raman_active": false, "kinetic_energy": "Cl 95%"}, {"frequency_cm-1": 75, "symmetry": "Bg", "relative_intensity": null, "raman_active": true, "kinetic_energy": "Cl 88%"}, {"frequency_cm-1": 78, "symmetry": "Bu (⊥ b)", "relative_intensity": 1, "raman_active": false, "kinetic_energy": "Cl 47%, C 33%, N 17%"}, {"frequency_cm-1": 90, "symmetry": "Ag", "relative_intensity": null, "raman_active": true, "kinetic_energy": "C 53%, Cl 29%", "motion": "turns C₄H₄N₂ groups"}, {"frequency_cm-1": 100, "symmetry": "Bg", "relative_intensity": null, "raman_active": true, "kinetic_energy": "C 64%, H 17%, Cl 15%", "motion": "turns C₄H₄N₂ groups"}, {"frequency_cm-1": 103, "symmetry": "Ag", "relative_intensity": null, "raman_active": true, "kinetic_energy": "Cl 80%"}, {"frequency_cm-1": 112, "symmetry": "Bg", "relative_intensity": null, "raman_active": true, "kinetic_energy": "Cl 83%"}, {"frequency_cm-1": 112, "symmetry": "Bu (⊥ b)", "relative_intensity": 13, "raman_active": false, "kinetic_energy": "Cl 78%"}, {"frequency_cm-1": 120, "symmetry": "Au (∥ b)", "relative_intensity": 10, "raman_active": false, "kinetic_energy": "Cl 70%, C 17%"}, {"frequency_cm-1": 129, "symmetry": "Bg", "relative_intensity": null, "raman_active": true, "kinetic_energy": "Cl 54%, Ga 45%"}, {"frequency_cm-1": 143, "symmetry": "Bu (⊥ b)", "relative_intensity": 100, "raman_active": false, "kinetic_energy": "Ga 61%, Cl 36%"}, {"frequency_cm-1": 151, "symmetry": "Ag", "relative_intensity": null, "raman_active": true, "kinetic_energy": "Cl 57%, C 22%"}, {"frequency_cm-1": 153, "symmetry": "Bg", "relative_intensity": null, "raman_active": true, "kinetic_energy": "Cl 75%"}, {"frequency_cm-1": 161, "symmetry": "Au (∥ b)", "relative_intensity": 0, "raman_active": false, "kinetic_energy": "C 41%, Cl 34%", "motion": "shifts C₄H₄N₂ groups"}, {"frequency_cm-1": 170, "symmetry": "Bu (⊥ b)", "relative_intensity": 2, "raman_active": false, "kinetic_energy": "Cl 40%, C 32%, Ga 17%"}, {"frequency_cm-1": 181, "symmetry": "Au (∥ b)", "relative_intensity": 0, "raman_active": false, "kinetic_energy": "C 37%, Ga 24%, N 19%", "motion": "shifts C₄H₄N₂ groups"}, {"frequency_cm-1": 182, "symmetry": "Bg", "relative_intensity": null, "raman_active": true, "kinetic_energy": "Ga 50%, Cl 48%"}, {"frequency_cm-1": 185, "symmetry": "Bu (⊥ b)", "relative_intensity": 0, "raman_active": false, "kinetic_energy": "Cl 34%, C 32%, N 16%"}, {"frequency_cm-1": 193, "symmetry": "Au (∥ b)", "relative_intensity": 0, "raman_active": false, "kinetic_energy": "C 42%, Cl 32%, N 21%", "motion": "shifts C₄H₄N₂ groups"}, {"frequency_cm-1": 236, "symmetry": "Bu (⊥ b)", "relative_intensity": 4, "raman_active": false, "kinetic_energy": "C 42%, Cl 26%, N 22%", "motion": "shifts C₄H₄N₂ groups"}, {"frequency_cm-1": 244, "symmetry": "Bg", "relative_intensity": null, "raman_active": true, "kinetic_energy": "N 45%, C 37%", "motion": "turns C₄H₄N₂ groups"}, {"frequency_cm-1": 250, "symmetry": "Ag", "relative_intensity": null, "raman_active": true, "kinetic_energy": "N 47%, C 28%, Cl 17%", "motion": "turns C₄H₄N₂ groups"}, {"frequency_cm-1": 269, "symmetry": "Ag", "relative_intensity": null, "raman_active": true, "kinetic_energy": "C 44%, N 30%", "motion": "turns C₄H₄N₂ groups"}, {"frequency_cm-1": 270, "symmetry": "Bg", "relative_intensity": null, "raman_active": true, "kinetic_energy": "C 39%, N 35%", "motion": "turns C₄H₄N₂ groups"}, {"frequency_cm-1": 317, "symmetry": "Ag", "relative_intensity": null, "raman_active": true, "kinetic_energy": "Cl 98%", "motion": "stretches Ga–Cl"}, {"frequency_cm-1": 326, "symmetry": "Au (∥ b)", "relative_intensity": 1, "raman_active": false, "kinetic_energy": "Cl 90%", "motion": "stretches Ga–Cl"}, {"frequency_cm-1": 361, "symmetry": "Au (∥ b)", "relative_intensity": 3, "raman_active": false, "kinetic_energy": "C 62%, H 34%", "motion": "bends C₄H₄N₂ groups"}, {"frequency_cm-1": 361, "symmetry": "Bu (⊥ b)", "relative_intensity": 1, "raman_active": false, "kinetic_energy": "C 64%, H 35%", "motion": "bends C₄H₄N₂ groups"}, {"frequency_cm-1": 372, "symmetry": "Ag", "relative_intensity": null, "raman_active": true, "kinetic_energy": "Cl 61%, Ga 39%", "motion": "stretches Ga–Cl"}, {"frequency_cm-1": 372, "symmetry": "Au (∥ b)", "relative_intensity": 66, "raman_active": false, "kinetic_energy": "Cl 59%, Ga 36%", "motion": "stretches Ga–Cl"}, {"frequency_cm-1": 373, "symmetry": "Bu (⊥ b)", "relative_intensity": 84, "raman_active": false, "kinetic_energy": "Cl 58%, Ga 40%", "motion": "stretches Ga–Cl"}, {"frequency_cm-1": 384, "symmetry": "Bg", "relative_intensity": null, "raman_active": true, "kinetic_energy": "Cl 59%, Ga 40%", "motion": "stretches Ga–Cl"}, {"frequency_cm-1": 490, "symmetry": "Bu (⊥ b)", "relative_intensity": 21, "raman_active": false, "kinetic_energy": "N 71%, C 17%", "motion": "bends C₄H₄N₂ groups"}, {"frequency_cm-1": 491, "symmetry": "Au (∥ b)", "relative_intensity": 10, "raman_active": false, "kinetic_energy": "N 71%, C 17%", "motion": "bends C₄H₄N₂ groups"}, {"frequency_cm-1": 669, "symmetry": "Ag", "relative_intensity": null, "raman_active": true, "kinetic_energy": "N 60%, C 35%", "motion": "bends C₄H₄N₂ groups"}, {"frequency_cm-1": 671, "symmetry": "Bg", "relative_intensity": null, "raman_active": true, "kinetic_energy": "N 60%, C 35%", "motion": "bends C₄H₄N₂ groups"}, {"frequency_cm-1": 712, "symmetry": "Bg", "relative_intensity": null, "raman_active": true, "kinetic_energy": "C 86%", "motion": "bends C₄H₄N₂ groups"}, {"frequency_cm-1": 712, "symmetry": "Ag", "relative_intensity": null, "raman_active": true, "kinetic_energy": "C 86%", "motion": "bends C₄H₄N₂ groups"}, {"frequency_cm-1": 766, "symmetry": "Ag", "relative_intensity": null, "raman_active": true, "kinetic_energy": "C 44%, N 39%, H 17%", "motion": "bends C₄H₄N₂ groups"}, {"frequency_cm-1": 767, "symmetry": "Bg", "relative_intensity": null, "raman_active": true, "kinetic_energy": "C 44%, N 39%, H 17%", "motion": "bends C₄H₄N₂ groups"}, {"frequency_cm-1": 831, "symmetry": "Au (∥ b)", "relative_intensity": 4, "raman_active": false, "kinetic_energy": "H 83%", "motion": "bends C₄H₄N₂ groups"}, {"frequency_cm-1": 831, "symmetry": "Bu (⊥ b)", "relative_intensity": 12, "raman_active": false, "kinetic_energy": "H 83%", "motion": "bends C₄H₄N₂ groups"}, {"frequency_cm-1": 933, "symmetry": "Ag", "relative_intensity": null, "raman_active": true, "kinetic_energy": "H 79%, C 21%", "motion": "bends C₄H₄N₂ groups"}, {"frequency_cm-1": 933, "symmetry": "Bg", "relative_intensity": null, "raman_active": true, "kinetic_energy": "H 79%, C 21%", "motion": "bends C₄H₄N₂ groups"}, {"frequency_cm-1": 1008, "symmetry": "Ag", "relative_intensity": null, "raman_active": true, "kinetic_energy": "H 76%, C 24%", "motion": "bends C₄H₄N₂ groups"}, {"frequency_cm-1": 1008, "symmetry": "Bg", "relative_intensity": null, "raman_active": true, "kinetic_energy": "H 76%, C 24%", "motion": "bends C₄H₄N₂ groups"}, {"frequency_cm-1": 1010, "symmetry": "Bu (⊥ b)", "relative_intensity": 0, "raman_active": false, "kinetic_energy": "H 65%, C 35%", "motion": "bends C₄H₄N₂ groups"}, {"frequency_cm-1": 1011, "symmetry": "Au (∥ b)", "relative_intensity": 0, "raman_active": false, "kinetic_energy": "H 65%, C 35%", "motion": "bends C₄H₄N₂ groups"}, {"frequency_cm-1": 1057, "symmetry": "Bg", "relative_intensity": null, "raman_active": true, "kinetic_energy": "C 62%, N 29%", "motion": "stretches C–C"}, {"frequency_cm-1": 1057, "symmetry": "Ag", "relative_intensity": null, "raman_active": true, "kinetic_energy": "C 62%, N 29%", "motion": "stretches C–C"}, {"frequency_cm-1": 1072, "symmetry": "Bu (⊥ b)", "relative_intensity": 67, "raman_active": false, "kinetic_energy": "N 54%, C 34%", "motion": "bends C₄H₄N₂ groups"}, {"frequency_cm-1": 1076, "symmetry": "Au (∥ b)", "relative_intensity": 0, "raman_active": false, "kinetic_energy": "N 53%, C 36%", "motion": "bends C₄H₄N₂ groups"}, {"frequency_cm-1": 1118, "symmetry": "Au (∥ b)", "relative_intensity": 1, "raman_active": false, "kinetic_energy": "H 59%, C 33%", "motion": "bends C₄H₄N₂ groups"}, {"frequency_cm-1": 1119, "symmetry": "Bu (⊥ b)", "relative_intensity": 0, "raman_active": false, "kinetic_energy": "H 58%, C 33%", "motion": "bends C₄H₄N₂ groups"}, {"frequency_cm-1": 1144, "symmetry": "Bu (⊥ b)", "relative_intensity": 48, "raman_active": false, "kinetic_energy": "C 52%, H 46%", "motion": "bends C₄H₄N₂ groups"}, {"frequency_cm-1": 1146, "symmetry": "Au (∥ b)", "relative_intensity": 0, "raman_active": false, "kinetic_energy": "C 49%, H 47%", "motion": "bends C₄H₄N₂ groups"}, {"frequency_cm-1": 1238, "symmetry": "Ag", "relative_intensity": null, "raman_active": true, "kinetic_energy": "H 83%, C 17%", "motion": "bends C₄H₄N₂ groups"}, {"frequency_cm-1": 1242, "symmetry": "Bg", "relative_intensity": null, "raman_active": true, "kinetic_energy": "H 83%, C 17%", "motion": "bends C₄H₄N₂ groups"}, {"frequency_cm-1": 1265, "symmetry": "Bu (⊥ b)", "relative_intensity": 3, "raman_active": false, "kinetic_energy": "C 56%, N 43%", "motion": "stretches C–N antisymmetrically"}, {"frequency_cm-1": 1267, "symmetry": "Au (∥ b)", "relative_intensity": 14, "raman_active": false, "kinetic_energy": "C 56%, N 44%", "motion": "stretches C–N antisymmetrically"}, {"frequency_cm-1": 1355, "symmetry": "Bg", "relative_intensity": null, "raman_active": true, "kinetic_energy": "H 82%", "motion": "bends C₄H₄N₂ groups"}, {"frequency_cm-1": 1357, "symmetry": "Ag", "relative_intensity": null, "raman_active": true, "kinetic_energy": "H 82%", "motion": "bends C₄H₄N₂ groups"}, {"frequency_cm-1": 1439, "symmetry": "Bu (⊥ b)", "relative_intensity": 45, "raman_active": false, "kinetic_energy": "H 45%, C 41%"}, {"frequency_cm-1": 1440, "symmetry": "Au (∥ b)", "relative_intensity": 76, "raman_active": false, "kinetic_energy": "H 45%, C 41%"}, {"frequency_cm-1": 1511, "symmetry": "Bu (⊥ b)", "relative_intensity": 4, "raman_active": false, "kinetic_energy": "H 45%, C 44%"}, {"frequency_cm-1": 1512, "symmetry": "Au (∥ b)", "relative_intensity": 0, "raman_active": false, "kinetic_energy": "H 45%, C 44%"}, {"frequency_cm-1": 1566, "symmetry": "Ag", "relative_intensity": null, "raman_active": true, "kinetic_energy": "C 51%, N 45%", "motion": "stretches C–N antisymmetrically"}, {"frequency_cm-1": 1566, "symmetry": "Bg", "relative_intensity": null, "raman_active": true, "kinetic_energy": "C 51%, N 45%", "motion": "stretches C–N antisymmetrically"}, {"frequency_cm-1": 1644, "symmetry": "Bg", "relative_intensity": null, "raman_active": true, "kinetic_energy": "C 77%"}, {"frequency_cm-1": 1644, "symmetry": "Ag", "relative_intensity": null, "raman_active": true, "kinetic_energy": "C 77%"}, {"frequency_cm-1": 3196, "symmetry": "Ag", "relative_intensity": null, "raman_active": true, "kinetic_energy": "H 92%", "motion": "stretches C–H"}, {"frequency_cm-1": 3196, "symmetry": "Bg", "relative_intensity": null, "raman_active": true, "kinetic_energy": "H 92%", "motion": "stretches C–H"}, {"frequency_cm-1": 3196, "symmetry": "Bu (⊥ b)", "relative_intensity": 20, "raman_active": false, "kinetic_energy": "H 92%", "motion": "stretches C–H"}, {"frequency_cm-1": 3197, "symmetry": "Au (∥ b)", "relative_intensity": 2, "raman_active": false, "kinetic_energy": "H 92%", "motion": "stretches C–H"}, {"frequency_cm-1": 3204, "symmetry": "Au (∥ b)", "relative_intensity": 6, "raman_active": false, "kinetic_energy": "H 91%", "motion": "stretches C–H"}, {"frequency_cm-1": 3204, "symmetry": "Bu (⊥ b)", "relative_intensity": 6, "raman_active": false, "kinetic_energy": "H 91%", "motion": "stretches C–H"}, {"frequency_cm-1": 3206, "symmetry": "Ag", "relative_intensity": null, "raman_active": true, "kinetic_energy": "H 91%", "motion": "stretches C–H"}, {"frequency_cm-1": 3207, "symmetry": "Bg", "relative_intensity": null, "raman_active": true, "kinetic_energy": "H 91%", "motion": "stretches C–H"}]}, "ground_state": {"method": "r²SCAN+rVV10", "program": "dft", "energy_above_hull_meV_per_atom": 205, "magnetic_order": "none"}, "notes_on_the_results": {"notes": ["The second strongest line, at 373 cm⁻¹, is 84% as strong as the strongest, so a small error could make them change places.", "The Born charges, as means over directions and each element's atoms, are 2.94 for Ga, 0.06 for C, −0.53 for N, 0.18 for H and −0.95 for Cl. A line's dipole needn't follow from the mean Born charges, since their principal values run from −0.30 to 0.28 for C, from −1.01 to −0.13 for N and from −1.36 to −0.66 for Cl."]}, "run_times": {"this_property": ["r²SCAN+rVV10 finite-difference Γ-point phonons with their ground state (28 atoms, 24 k-points): 2.5 min on 16 vCPUs (AMD EPYC).", "r²SCAN DFPT permittivity and Born charges with their ground state (28 atoms, 24 k-points, further k-points of its own for the field's response): 15 s on 16 vCPUs (AMD EPYC).", "Together these used 45 vCPU-minutes."]}}